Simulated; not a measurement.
{"formula": "Ba2Ce3S8", "space_group": "C2/m", "property": "Bader charges", "method": {"name": "r²SCAN+rVV10, with Bader's analysis of the density", "program": "our DFT code", "known_error": "In our tests on over 100 crystals, our DFT code's and VASP's mean charges of an element differed by 0.01 e in the median, and by about 0.3 e at most, in perchlorates, where our DFT code's match a calculation with all the electrons."}, "notes": ["Sites are numbered by element in the order of the structure's list, and are given only where an element's atoms differ by 0.05 e or more.", "A Bader charge is not an oxidation state: in a salt it's usually smaller, and in an alloy it also counts how the atoms share the space.", "Our own script averages the atoms' charges, and gives any maximum of the density on a bond between two like atoms of a non-metal or metalloid to those atoms.", "The remaining notes are on the crystal's structure and ground state.", "r²SCAN leaves the 4f electron of trivalent Ce at the Fermi level, which can make an insulator a metal. A partly filled 4f shell has several states in r²SCAN, and a calculation can end in one that is up to 0.1 eV per atom above the lowest.", "The gap in r²SCAN+rVV10 is typically 20 to 30% too narrow, by our tests."], "caution": "The crystal's structure or ground state is in some doubt; see the notes after the results.", "values": {"mean_charges_e": {"Ba": 1.54, "Ce": 1.97, "S": -1.12}, "charges_of_unlike_sites_e": {"S1": -1.12, "S2": -1.09, "S3": -1.15}, "mean_basin_volumes_Å3": {"Ba": 29.2, "Ce": 18.7, "S": 35.4}}, "structure": {"cell": {"a": 14.662, "b": 8.336, "c": 7.022, "beta": 110.22}, "sites": [["Ba", "4i", 0.2767, 0, 0.841], ["Ce", "2a", 0, 0, 0], ["Ce", "4h", 0, 0.2581, 0.5], ["S", "4i", 0.1025, 0, 0.4099], ["S", "4i", 0.386, 0, 0.5283], ["S", "8j", 0.1092, 0.2199, 0.8964]], "relaxed_in": "r²SCAN+rVV10", "starting_structure": "a calculated one from the Alexandria database"}, "ground_state": {"method": "r²SCAN+rVV10", "program": "our DFT code", "energy_above_hull_meV_per_atom": 101, "magnetic_order": "none"}, "notes_on_the_results": {"notes": ["The remaining notes are on the crystal's structure and ground state.", "Its Ce comes out tetravalent, with no moment, which is doubtful in a compound without N, O, F or Cl: in our tests Ce was trivalent in all 30 such compounds that had a gap and a measured structure, though most of their formulas ask for that. So the real crystal, if it exists, may have moments on Ce, and then a narrower gap or none, whatever the method's usual error."]}, "run_times": {"this_property": ["Our DFT code, r²SCAN+rVV10 single point with Bader charges (13 atoms, 120 k-points): 40 s on 16 vCPUs (Intel Xeon)."]}}